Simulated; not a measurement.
{"formula": "RbBrCl", "space_group": "I4/mmm", "property": "relaxed structure and formation energy", "method": {"name": "r²SCAN+rVV10", "program": "dft"}, "notes": ["A learned potential took the relaxation's first steps, and DFT finished it. No distortion of lower symmetry was looked for, except any that an order of spins or orbitals brings, so the crystal may be unstable against one.", "The hull is built from a list of measured and predicted phases of these elements, in the same method. Most of those were relaxed by a learned potential and then loosely by DFT, which in a few left the potential's cell as it was.", "The formation energy is relative to bcc Rb, solid Br₂ and Cl₂ molecules.", "The gap of a halide in r²SCAN+rVV10 is typically 25 to 35% too narrow, by our tests."], "structure": {"cell": {"a": 4.467, "c": 21.244}, "sites": [["Rb", "4e", 0, 0, 0.1557], ["Br", "4e", 0, 0, 0.4426], ["Cl", "4e", 0, 0, 0.3097]], "relaxed_in": "r²SCAN+rVV10", "before_relaxation": {"source": "a calculated one, made by putting other elements into a structure from the Materials Project or the Crystallography Open Database and relaxing it with the learned potential PET-OMat", "space_group": "I4/mmm", "cell": {"a": 4.649, "c": 21.908}, "sites": [["Rb", "4e", 0, 0, 0.16], ["Br", "4e", 0, 0, 0.4441], ["Cl", "4e", 0, 0, 0.314]]}}, "values": {"formation_energy_eV_per_atom": -1.533, "energy_above_hull_meV_per_atom": 21, "cohesive_energy_eV_per_atom": 2.74, "band_gap_eV": 2.66, "gap_is_direct": true, "least_direct_gap_eV": 2.66, "density_g_per_cm3": 3.15, "volume_Å3_per_atom": 35.33, "magnetic_order": "none", "dimensions_of_bonding": 3, "is_polar": false, "nearest_neighbours_Å": {"Br–Br": 2.44, "Br–Cl": 2.82, "Rb–Cl": 3.24}, "neighbours": {"Rb": "5 Cl (4 at 3.24 and 1 at 3.27 Å) and 4 Br at 3.79 Å", "Br": "1 Br at 2.44 Å, 1 Cl at 2.82 Å (Br–Br–Cl 180°) and 4 Rb at 3.79 Å", "Cl": "1 Br at 2.82 Å and 5 Rb (4 at 3.24 and 1 at 3.27 Å)"}, "lowest_mixture_of_other_formulas": [{"formula": "RbBr2Cl", "space_group": "Pnma", "share_of_atoms": 0.667, "formation_energy_eV_per_atom": -1.19, "structure_is_from": "our own calculations"}, {"formula": "RbCl", "space_group": "Pm-3m", "share_of_atoms": 0.333, "formation_energy_eV_per_atom": -2.282, "structure_is_from": "the Materials Project"}], "energy_above_that_mixture_meV_per_atom": 21}, "notes_on_the_results": {"notes": ["The RbCl in the mixture lies 5 meV per atom below its usual form, which is in space group Fm-3m (COD 9009736).", "Another structure of this formula, one from Alexandria in space group C2/m, lies 1 meV per atom above the crystal, which counts as a tie, and has nearly the same volume.", "No moments survive from a start with parallel spins.", "The band gap is direct, at the zone-boundary point k = (0, 0, 1). The valence bands are as high at a point near k = (0.15, 0.04, 1), to within 0.01 eV. Here k is in the reciprocal axes of the conventional cell."], "on_the_method": {"known_error": "On compounds with a large volume per atom in our tests, it missed measured formation enthalpies by 0.06 eV per atom and volumes by 1.7% on average. Its competing phases and elements may have used any of our builds. Put on one zero, their energies agreed within 0.13 meV per atom in nine of ten, but about one magnetic run in fifty ended in another state."}}, "run_times": {"relaxation_and_ground_state": ["r²SCAN+rVV10 single point (6 atoms, 75 k-points, spin-polarised): 5 s on 4 vCPUs (AMD EPYC).", "r²SCAN+rVV10 relaxation (6 atoms, 75 k-points, 7 steps): 7 s on 4 vCPUs (AMD EPYC).", "r²SCAN+rVV10 relaxation (6 atoms, 243 k-points, 2 steps): 10 s on 16 vCPUs (AMD EPYC).", "r²SCAN+rVV10 single point with band energies, 2 runs (6 atoms, 75 k-points): 5 s (bands at 11 k-points) and 8 s (bands at 50 k-points) on 4 vCPUs (AMD EPYC).", "Together these used 4.3 vCPU-minutes."]}}